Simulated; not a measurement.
{"formula": "Ca2Ir", "space_group": "I4/mcm", "property": "plasma frequency and Fermi velocity", "method": {"name": "r²SCAN", "program": "The DFT code and BoltzTraP2 26.3.1", "known_error": "In our tests on 28 metals, its plasma frequencies missed the measured ones by 13% in the median and were mostly too high, most of all in the magnets Fe and FeSn, at 1.7 and 2.6 times the measured."}, "notes": ["BoltzTraP2 interpolated the bands from 126 irreducible k-points. The sums over the Fermi surface are at 300 K, without spin–orbit coupling. The plasma frequency is Drude's, unscreened. All electrons are taken to have one mean free path λ, which isn't calculated. Correlations that make electrons heavier are left out."], "values": {"plasma_frequency_eV": 4.19, "rms_fermi_velocity_1e5_m_per_s": 5.64, "resistivity_times_mean_free_path_1e-16_ohm_m2": 17.0, "lowest_plasma_frequency_eV": 3.51, "highest_plasma_frequency_eV": 5.29, "resistivity_times_mean_free_path_along_best_axis_1e-16_ohm_m2": 12.1, "resistivity_times_mean_free_path_along_worst_axis_1e-16_ohm_m2": 21.4}, "structure": {"cell": {"a": 6.996, "c": 6.167}, "sites": [["Ca", "8h", 0.187, 0.687, 0], ["Ir", "4a", 0, 0, 0.25]], "relaxed_in": "r²SCAN", "starting_structure": "a calculated one from the Alexandria database"}, "ground_state": {"method": "r²SCAN", "program": "dft", "energy_above_hull_meV_per_atom": 53, "magnetic_order": "none"}, "notes_on_the_results": {"notes": ["The plasma frequency is 3.51 eV in the ab plane and 5.29 along c, with a root mean square of 4.19. On their own k-mesh, these sums have 0.53 states per eV and atom at the Fermi level.", "The resistivity times λ is 21.4 × 10⁻¹⁶ Ω m² in the ab plane and 12.1 along c, with a harmonic mean of 17.0."]}, "run_times": {"this_property": ["r²SCAN single point with band energies, 2 runs (6 atoms, 7×7×7 k-mesh): 11 s (bands at 59 k-points) and 22 s (bands at 126 k-points) on 4 vCPUs (AMD EPYC).", "r²SCAN single point with band energies (6 atoms, 7×7×7 k-mesh, bands at 320 k-points): 7 s on 16 vCPUs (AMD EPYC).", "BoltzTraP2, band interpolation and Boltzmann transport, 2 runs (6 atoms): 7 s (5 bands, 59 irreducible k-points) and 9 s (6 bands, 126 irreducible k-points) on 4 vCPUs (AMD EPYC).", "Together these used 5.1 vCPU-minutes."]}}